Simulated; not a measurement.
{"property": "capture of carriers at a defect's level", "host": "wurtzite GaN", "formula": "GaN", "space_group": "P6_3mc", "defect": "Be on a site of Ga next to Li on a site of Ga", "symbol": "Be_Ga–Li_Ga", "level": "(0/-1)", "method": "Every value is calculated by DFT, and not measured, in our plane-wave PAW DFT code. Each is under its method's name: the screened hybrid HSE06; DD-r²SCAN, which is r²SCAN with a share of 1/ε∞ = 0.184 of unscreened exact exchange; the middle-range hybrid HISS; or plain r²SCAN, whose gap is too narrow. The cell has 156 sites, on r²SCAN's lattice, with one mean-value k-point and smooth cutoffs centred on 480 eV (HSE06 and HISS) and 510 eV (DD-r²SCAN and r²SCAN). Each charge's start came from a search of many sites, shapes and spins in r²SCAN and HSE06, on an earlier build. HSE06 relaxed those starts. To find two states that a downhill path joins, one charge's structure is then given the other charge and relaxed. Each method relaxed both states at those spins, and followed each along the line through the minima, with closed shells kept unpolarised. Lower electronic states were searched for at both minima's structures, and not at the other points. The points take a looser SCF tolerance than the default, which moved a test's energy by under 0.2 meV. Where the carrier leaves its orbital on the defect, the difference of the two curves is extended as a straight line. Levels have Kumagai and Oba's correction (Phys. Rev. B 89, 195205), and count from that method's own band edges. The ions beyond the cell are added, as a second vibration that a point charge displaces, to the relaxation energies, Huang–Rhys factors, light, barriers and cross-sections. Cross-sections follow Alkauskas, Yan and Van de Walle (Phys. Rev. B 90, 075202), on each method's anharmonic curves. All take HSE06's electron–phonon coupling with the bands within 26 meV of the edge, uncorrected for the cell's charge, and a point charge's Sommerfeld factor at HSE06's harmonic mean mass. That analysis is by our own code. There is no spin–orbit coupling, dispersion term, vibrational entropy or narrowing of the gap by vibrations.", "lab_check": {"result": "This kind missed most of the marks that were set before it was compared with measurements. Only its levels passed. The figures are HSE06's, mostly for Si, Ge and GaN, and no gate oxide or silicon nitride was checked.", "levels": "Passed in HSE06 and DD-r²SCAN, and missed in the other two. 55 of 57 were found, and missed by 0.13 eV on average (10% of the gap), and by up to 0.67. DD-r²SCAN's missed by 0.13, HISS's by 0.18 and r²SCAN's by 0.28. Differences within a host missed by 0.14 eV, which is 90% of their mean size, though those over 0.2 eV had the right sign in 93% of pairs. The only three in oxides (Ga₂O₃ and ZnO) were all about 0.4 eV too shallow (34 to 71% of their depth). HSE06's gaps of GaN and AlN are 8% too narrow, and the other hybrids' 5 to 16% too wide. Oxides' gaps may be further off.", "relaxation_energies": "Missed. 20 were too large by 0.17 eV on average (53% of the measured mean), as an offset and not a factor, and the other hybrids' were larger still. In GaN about 0.07 eV of that comes from how the measured ones are defined. Changes within a host were good to 28%, and those over 0.1 eV had the right sign in 96% of pairs. Ten phonon energies were 37% too low, largely as they leave out the ions beyond the cell.", "light": "Missed. All 16 energies were too low, by 0.45 eV on average (17%; DD-r²SCAN's missed by 12% and HISS's by 11%) and by up to 1.3 in ZnO, though changes over 0.2 eV within a host all had the right sign. Ten widths in GaN were within 11% on average, but their order was unreliable.", "cross_sections": "Missed badly. 30 of 44 got a value. The 16 that release under three times their relaxation energy were off by a median factor of 10, and by up to 10⁵. The other 14 were off by a median factor of about 6,000, and by up to 10¹⁰ or more, nearly all too low, as were all 7 at attractive centres.", "barriers": "Missed. The cross-sections' own had a value for only 11, which missed by 0.02 eV on average, or as much as their size. Of the 16 classical barriers on the curves, 8 were under 0.1 eV, and the rest were 0.12 to 2.3 eV. So a high barrier or a small cross-section here doesn't show that the real capture is slow."}, "known_error": "A random sample, of 69 levels of 25 defects, was repeated in HSE06 in a cell about twice as large, at one k-point. In gaps over 2 eV the levels moved by 0.3% of the gap on average, the relaxation energies by 1.5% of their mean and the barriers by 5% of theirs. In narrower gaps those were 1.3%, 7% and 27%, the last mostly in a few cases. Cross-sections typically moved under twofold, but at worst by over 10⁵ (in Ge). By the later, fuller set of those repeats, about one in nine distances between the minima, and one in seven Huang–Rhys factors, moved by 10% or more. Searching 26 crossings in all coordinates changed their barriers by about 20% of their mean, and lowered 5 by over 0.1 eV. In a small cell, VASP's HSE06 repeated 172 sums of the two relaxation energies to 0.3% of their mean in the wider gaps, and to 0.5% in the narrower. In one more it ended in another electronic state, and was 55% higher. A barrier that rests on an extended curve is rough. Searching 61 defects again, with three times the random moves, found a lower state at 7 of their 183 stable charges (4%).", "definitions": "Q is the mass-weighted distance along the straight line from the higher charge's minimum (x = 0) to the lower's (x = 1). A charge's relaxation energy is its energy at the other's structure above its own minimum. Its phonon energy is from the cell's curvature along Q about that minimum, and its Huang–Rhys factor counts the phonons in its relaxation. A barrier on the curves is the least classical energy at which the two states meet, with the carrier at its band's edge. Tunnelling or a crossing off the line can make a real activation energy far lower, and a repulsive centre's field adds to it. Marcus's is (released − λ)²/4λ, for the mean relaxation energy λ, where the two are within twofold. A capture is inverted if it releases more than the final charge's relaxation energy. Light's energies are vertical ones, between the level and that band's edge. They're given where they lie in the gap and both charges keep the carrier on the defect, and don't show that it glows. A width is at half height, for a Gaussian. It takes one vibration along the line for all those in the cell, and so is narrower than they would give wherever soft and stiff ones both take part. A cross-section is for direct capture by many phonons alone, into one final structure, and is the coefficient over √(3kT/m), with the density-of-states mass. It leaves out capture through excited or hydrogen-like states, other vibrations, Auger capture and light, so a real one can be far larger. The carrier is taken to be in its band, though many oxides trap holes by themselves. A host's atom between the sites, with an empty site beside it, has sometimes just swung aside by about 1 Å, with its bonds whole. A small v is a vacancy.", "notes_with_values_in_HSE06_unless_they_name_another_method": ["Some of these results are doubtful; see the notes after them."], "band_gap_eV": {"HSE06": 3.21, "DD-r²SCAN": 3.69, "HISS": 4.06, "r²SCAN": 2.36}, "level_above_valence_band_eV": {"HSE06": 2.87, "DD-r²SCAN": 3.06, "HISS": 3.34, "r²SCAN": 2.25}, "distance_between_the_minima_u½Å": {"HSE06": 3.19, "DD-r²SCAN": 3.19, "HISS": 3.15, "r²SCAN": 3.18}, "longest_move_of_an_atom_Å": {"HSE06": 0.32, "DD-r²SCAN": 0.32, "HISS": 0.32, "r²SCAN": 0.31}, "part_of_each_relaxation_energy_from_ions_beyond_the_cell_eV": 0.14, "states": [{"charge": 0, "net_spin_μB": 1, "structure_in_HSE06": "One N lies between the sites, with 1 N at 1.37 Å, 1 Li at 1.97 Å and 2 Ga at 2.00 Å. One Li lies 0.33 Å from a 4-fold site of Ga, with 4 N at 1.88 to 2.04 Å. One Be lies 0.48 Å from a 4-fold site of Ga, with 3 N at 1.70 to 1.71 Å. A 4-fold site of N is empty, 1.05 Å from the N, 2.10 Å from the Li and 2.43 Å from the Be. Of the host's other atoms, these have drawn apart: N–Ga from 1.95 to 3.25 Å.", "relaxation_energy_eV": {"HSE06": 0.98, "DD-r²SCAN": 1.01, "HISS": 1.07, "r²SCAN": 0.91}, "phonon_energy_meV": {"HSE06": 26, "DD-r²SCAN": 26, "HISS": 28, "r²SCAN": 25}, "Huang_Rhys_factor": {"HSE06": 34.0, "DD-r²SCAN": 34.0, "HISS": 35.0, "r²SCAN": 32.0}}, {"charge": -1, "net_spin_μB": 2, "structure_in_HSE06": "One N lies between the sites, with 1 N at 1.36 Å, 1 Li at 1.96 Å and 2 Ga at 2.00 to 2.01 Å. One Li lies 0.32 Å from a 4-fold site of Ga, with 4 N at 1.89 to 2.03 Å. One Be lies 0.47 Å from a 4-fold site of Ga, with 3 N at 1.70 to 1.71 Å. A 4-fold site of N is empty, 1.13 Å from the N, 2.19 Å from the Li and 5.34 Å from the Be.", "relaxation_is_a_rough_one_from_an_extended_curve_in": "HSE06, DD-r²SCAN and r²SCAN", "relaxation_energy_eV": {"HSE06": 1.01, "DD-r²SCAN": 1.06, "HISS": 1.12, "r²SCAN": 0.91}, "phonon_energy_meV": {"HSE06": 28, "DD-r²SCAN": 29, "HISS": 30, "r²SCAN": 27}, "Huang_Rhys_factor": {"HSE06": 32.0, "DD-r²SCAN": 33.0, "HISS": 34.0, "r²SCAN": 30.0}}], "electron_capture": {"reaction": "Be_Ga–Li_Ga(0) + e⁻ → Be_Ga–Li_Ga(-1)", "centre": "neutral", "energy_released_eV": {"HSE06": 0.34, "DD-r²SCAN": 0.63, "HISS": 0.71, "r²SCAN": 0.12}, "barrier_rests_on_an_extended_curve_in": "DD-r²SCAN", "barrier_on_the_curves_eV": {"DD-r²SCAN": 0.05, "HISS": 0.04}, "Marcus's_barrier_eV": {"HSE06": 0.11, "DD-r²SCAN": 0.04, "HISS": 0.03, "r²SCAN": 0.17}, "absorbed_light_that_frees_the_carrier_eV": {"HSE06": 1.32, "DD-r²SCAN": 1.64, "HISS": 1.79, "r²SCAN": 1.03}, "direct_multiphonon_cross_section_at_300_K_cm²": {"HSE06": 1.3e-15, "DD-r²SCAN": 2.2e-14, "HISS": 2.7e-14, "r²SCAN": 7.4e-17}, "its_range_among_the_hybrids_in_decades": 1.3, "in_HSE06": {"coupling_eV_per_u½Å": 0.12, "coupling_taken_at": "Be_Ga–Li_Ga(-1)", "Sommerfeld_factor_at_300_K": 1.0, "coefficient_at_300_K_cm³_per_s": 3.4e-08, "cross_section_cm²": {"150 K": 1.7e-16, "450 K": 2.9e-15}, "its_activation_energy_near_300_K_eV": 0.06}}, "hole_capture": {"reaction": "Be_Ga–Li_Ga(-1) + h⁺ → Be_Ga–Li_Ga(0)", "centre": "attractive", "energy_released_eV": {"HSE06": 2.87, "DD-r²SCAN": 3.06, "HISS": 3.34, "r²SCAN": 2.25}, "barrier_rests_on_an_extended_curve_in": "HSE06, DD-r²SCAN and HISS", "Marcus's_barrier_eV": {"HSE06": 0.89, "DD-r²SCAN": 0.99, "HISS": 1.15, "r²SCAN": 0.49}, "emitted_light_eV": {"HSE06": 1.89, "DD-r²SCAN": 2.05, "HISS": 2.27, "r²SCAN": 1.33}, "its_width_at_0_K_eV": {"HSE06": 0.43, "DD-r²SCAN": 0.44, "HISS": 0.45, "r²SCAN": 0.41}, "doubts_on_the_cross_section": "An attractive centre often captures much faster through its hydrogen-like states.", "direct_multiphonon_cross_section_at_300_K_cm²": {"HSE06": "under 1e-24", "DD-r²SCAN": "under 1e-24", "HISS": "under 1e-24", "r²SCAN": 2.1e-20}, "in_HSE06": {"coupling_eV_per_u½Å": 0.031, "coupling_taken_at": "Be_Ga–Li_Ga(-1)", "Sommerfeld_factor_at_300_K": 12.0}}, "agreement_between_methods": {"the_level_lies": {"in the gap's upper half": "HSE06, DD-r²SCAN, HISS and r²SCAN"}, "the_lower_barrier_on_the_curves_is": {"the electron's": "HSE06, DD-r²SCAN, HISS and r²SCAN"}, "the_electron's_capture_is": {"not inverted": "HSE06, DD-r²SCAN, HISS and r²SCAN"}, "the_hole's_capture_is": {"inverted": "HSE06, DD-r²SCAN, HISS and r²SCAN"}, "range_of_λ_among_the_hybrids_as_percent_of_its_mean": 10}, "atoms_in_HSE06": {"orbital_that_takes_the_carrier": "By Löwdin's projections at x = 0.5 and one k-point, which can make like atoms differ, it has 40% on Ga4 (mostly p), 6% on N10 (mostly p), 6% on N2 (mostly s), 5% on Ga3 (mostly p) and 5% on N9 (mostly p), and 12% on the half of the atoms that is furthest from the defect.", "bonds_and_near_distances_that_change_most_Å_from_0_to_-1": ["N2–Ga4 3.25 → 3.08", "N8–Ga4 1.866 → 1.957", "Ga4–N9 1.873 → 1.962", "Ga4–N10 1.878 → 1.956", "N2–Li1 2.036 → 1.964", "N10–Ga5 1.996 → 1.932", "N1–Li1 1.975 → 2.029"], "columns": "atom | place at x = 0, in Å from the defect's middle | move to x = 1, in Å | moments at x = 0 and 1, in μB | Bader charges likewise", "nearest_atoms": ["Li1 | -1.40 0.69 0.47 | 0.00 0.00 0.00 | 0.03 0.04 | 0.86 0.86", "Be1 | 2.10 0.66 0.47 | -0.01 -0.01 0.00 | 0.00 0.01 | 1.71 1.71", "N1 | -0.82 -0.86 -0.60 | 0.16 0.00 0.00 | 0.40 0.39 | -0.91 -0.93", "N2 | -2.19 -0.85 -0.60 | 0.17 0.01 0.01 | 0.37 0.46 | -0.93 -0.90", "N3 | 1.74 2.15 -0.27 | 0.00 0.00 0.00 | 0.00 0.00 | -1.86 -1.87", "N4 | 1.75 0.44 2.12 | -0.01 0.00 0.00 | 0.00 0.00 | -1.86 -1.86", "N5 | 3.21 -0.40 -0.27 | 0.00 0.00 0.00 | 0.00 0.00 | -1.86 -1.86", "N6 | -1.45 2.36 -0.39 | -0.01 0.01 0.00 | 0.00 0.01 | -1.75 -1.75", "N7 | -1.46 0.45 2.35 | -0.01 0.00 0.01 | 0.01 0.01 | -1.75 -1.75", "Ga1 | 0.01 -2.44 0.31 | 0.03 -0.02 0.00 | 0.02 0.03 | 1.67 1.67", "Ga3 | -2.96 -2.45 0.31 | -0.01 0.09 0.00 | 0.02 0.09 | 1.66 1.62", "Ga4 | -4.91 0.60 0.42 | 0.22 -0.19 -0.12 | 0.01 0.38 | 1.60 1.19"]}, "curves_in_HSE06": {"columns": "x | Q in u½Å | the cell's energy in eV above its own minimum, of Be_Ga–Li_Ga(0) | of Be_Ga–Li_Ga(-1). Brackets mark a point that the curve leaves out, as one charge's electrons are changing their state there or before it, and a dash one that wasn't obtained.", "points": ["-1.85 | -5.92 | 2.595 | –", "-1.34 | -4.29 | 1.392 | –", "-0.87 | -2.76 | 0.591 | –", "-0.41 | -1.31 | 0.136 | (1.214)", "0.00 | 0.00 | 0.000 | (0.828)", "0.25 | 0.80 | 0.052 | 0.504", "0.50 | 1.60 | 0.209 | 0.234", "0.75 | 2.39 | 0.472 | 0.060", "1.00 | 3.19 | 0.839 | 0.000", "1.38 | 4.42 | 1.594 | 0.146", "1.78 | 5.68 | 2.567 | 0.598", "2.20 | 7.01 | (3.667) | 1.388", "2.65 | 8.47 | – | 2.576"]}, "host_crystal": {"primitive_cell_Å": ["3.1839 0.0000 0.0000", "-1.5920 2.7574 0.0000", "0.0000 0.0000 5.1846"], "supercell_matrix": [[3, -1, 1], [-2, -3, 2], [1, -2, -2]], "nearest_image_Å": 12.6, "means_over_directions_in_r²SCAN": {"optical_permittivity": 5.43, "static_permittivity": 9.95, "mean_longitudinal_optical_phonon_meV": 91}, "masses_of_one_band_and_valley_in_HSE06": {"electron": {"density_of_states": 0.2, "harmonic_mean": 0.2}, "hole": {"density_of_states": 1.4, "harmonic_mean": 0.51}}}, "notes_on_the_results": {"notes_with_values_in_HSE06_unless_they_name_another_method": ["This Be_Ga–Li_Ga(-1) lies 1.67 eV above the lowest that was found at that charge, and so is metastable. The level between the two charges' lowest states is at 1.21 eV from the valence band's edge.", "Be_Ga–Li_Ga(-1) is never the lowest charge (a negative U), by at least 0.12 eV: 0 and -2 are equal at 1.08 eV from the valence band's edge."]}, "run_times": ["HSE06 relaxation and search for lower electronic states in our DFT code, 4 runs (156 atoms): 24 to 47 s each on one H100.", "HSE06 in our DFT code: both charges' relaxations, the points of both curves, and the searches for lower electronic states (156 atoms): 179 s on one H100.", "HSE06 relaxation of the perfect supercell, and band edges in the primitive cell, in our DFT code (156 atoms): 19 s on one H200.", "HSE06 electron–phonon couplings with the band edges in our DFT code (156 atoms): 173 s on one H100.", "DD-r²SCAN in our DFT code: both charges' relaxations, the points of both curves, and the searches for lower electronic states (156 atoms): 254 s on one H100.", "DD-r²SCAN relaxation of the perfect supercell, and band edges in the primitive cell, in our DFT code (156 atoms): 17 s on one H200.", "HISS in our DFT code: both charges' relaxations, the points of both curves, and the searches for lower electronic states (156 atoms): 242 s on one H100.", "HISS relaxation of the perfect supercell, and band edges in the primitive cell, in our DFT code (156 atoms): 28 s on one H200.", "r²SCAN in our DFT code: both charges' relaxations, the points of both curves, and the searches for lower electronic states (156 atoms): 1,028 s on 32 vCPUs (Intel Xeon 6975P-C).", "r²SCAN relaxation of the perfect supercell, and band edges in the primitive cell, in our DFT code (156 atoms): 12 s on one H200."]}